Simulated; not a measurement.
{"formula": "Co2V2O7", "space_group": "C2/m", "property": "magnetic ground state among collinear orders", "method": {"name": "r²SCAN+U (U = 2.3 eV on Co and 1 eV on V)", "program": "dft", "known_error": "On oxides and halides with a U in our tests, it told rightly whether a magnet has a net moment or is an antiferromagnet in 158 of 184, missed measured ordered moments by 0.3 μB on average, and gave an order to 10 of 11 that really have none. Its competing phases and elements may have used any of our builds. Put on one zero, their energies agreed within 0.13 meV per atom in nine of ten, but about one magnetic run in fifty ended in another state."}, "notes": ["The moments are spins alone, and a site's is that within a sphere whose radius is about 0.4 of its atom's shortest bond.", "A label such as O2 counts that element's sites, in the structure's order.", "In our tests on oxides, the gap in r²SCAN with a U missed measured ones by 0.5 eV on average, and was about as often too wide as too narrow."], "caution": "Some of these results are doubtful; see the notes after them.", "values": {"magnetic_order": "antiferromagnetic", "kind_of_order_is_decided_in_this_method": true, "net_moment_μB_per_formula_unit": 0.0, "site_moments_μB": {"Co": [2.59, -2.59], "V": [0.04, -0.04], "O2": [0.04, -0.04]}, "list_of_orders": [{"order": "the ground state's order (spins opposed in none of the Co–Co pairs at 3.18 Å, none at 3.37 Å and all at 4.96 Å)", "energy_meV_per_magnetic_atom": -2.5}, {"order": "spins opposed in none of the Co–Co pairs at 3.18 Å, half at 3.37 Å and none at 4.96 Å", "energy_meV_per_magnetic_atom": -0.6}, {"order": "spins opposed in none of the Co–Co pairs at 3.18 Å, half at 3.37 Å and all at 4.96 Å", "energy_meV_per_magnetic_atom": -0.4}, {"order": "spins opposed in all of the Co–Co pairs at 3.18 Å, none at 3.37 Å and all at 4.96 Å", "energy_meV_per_magnetic_atom": -0.2}, {"order": "parallel spins", "energy_meV_per_magnetic_atom": 0}]}, "structure": {"cell": {"a": 6.384, "b": 8.53, "c": 4.963, "beta": 102.07}, "sites": [["Co", "4g", 0, 0.3134, 0], ["V", "4i", 0.2464, 0, 0.401], ["O", "2c", 0, 0, 0.5], ["O", "4i", 0.4194, 0, 0.7252], ["O", "8j", 0.2336, 0.1684, 0.2136]], "relaxed_in": "r²SCAN+U (U = 2.3 eV on Co and 1 eV on V)", "starting_structure": "a calculated one from the Open Quantum Materials Database"}, "ground_state": {"method": "r²SCAN+U", "program": "dft", "energy_above_hull_meV_per_atom": 31}, "notes_on_the_results": {"notes": ["By their coarse meshes of k-points, the list's energies can be several meV off.", "The crystal lies 31 meV per atom above another structure of this formula, a measured one (COD 9007600) in space group P2_1/c.", "Spins are parallel out to 3.37 Å, and opposed in all of the Co–Co pairs at 4.96 Å and in none at 5.33 Å. The spins form alternating (001) layers, 4.9 Å apart.", "This is the lowest state found from 13 collinear starts. The list's distances and energies, per Co, are from rougher runs with fewer k-points, on the structure relaxed from parallel spins. With the full k-points, and relaxed only where that promised a gain, this state lies 2.5 meV per Co below parallel spins. Relaxing this order promised next to no gain, so its structure is the one to which the parallel start relaxed. The list leaves out further states, from +0.3 up.", "The electrons with a U may settle in several states, and this is the lowest that a search found in this cell."]}}